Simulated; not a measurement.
{"formula": "YNbPd2Sn2", "space_group": "Pmn2_1", "property": "band gap under pressure", "method": {"name": "r²SCAN, from cells of slightly less and more volume with the shape and atoms relaxed, at 0 K", "program": "dft", "known_error": "In our tests of r²SCAN on nine mostly stiff crystals without moments, the gap's dE/d ln V was on average 1.0 eV from the measured one and its dE/dP 7 meV per GPa, though a soft crystal's error per GPa can be many times that."}, "notes": ["The slopes leave out spin–orbit coupling, which can change them.", "The remaining notes are on the crystal's structure and ground state.", "In an intermetallic compound, boride, carbide or silicide of a transition metal, the gap in r²SCAN can be too wide as well as too narrow."], "caution": "Some of these results are doubtful; see the notes after them.", "structure": {"cell": {"a": 4.498, "b": 9.052, "c": 6.425}, "sites": [["Y", "2a", 0, 0.1219, 0], ["Nb", "2a", 0, 0.6238, 0.0054], ["Pd", "2a", 0, 0.3886, 0.2633], ["Pd", "2a", 0, 0.8554, 0.2385], ["Sn", "2a", 0, 0.1334, 0.4929], ["Sn", "2a", 0, 0.6206, 0.5158]], "relaxed_in": "r²SCAN", "starting_structure": "a calculated one from the Open Quantum Materials Database"}, "values": {"gap_slope_with_pressure_meV_per_GPa": 6.0, "gap_slope_with_log_volume_eV": -0.7, "least_direct_gap_slope_with_log_volume_eV": -0.56, "hydrostatic_bulk_modulus_GPa": 115}, "ground_state": {"method": "r²SCAN", "program": "dft", "energy_above_hull_meV_per_atom": 30, "band_gap_eV": 0.45, "band_gap_with_spin_orbit_eV": 0.42, "magnetic_order": "none"}, "notes_on_the_results": {"notes": ["With 2% less and more volume (steps of 0.02 in ln V), and the shape and atoms relaxed, the pressure changes by +2.42 and −2.20 GPa, which is a bulk modulus of 115 GPa. Each 1% of volume changes a by 0.31%, b by 0.35% and c by 0.34%.", "The r²SCAN gap changes by +14 meV when squeezed and by −14 meV when stretched, so dE/d ln V is −0.70 eV and dE/dP is 6.0 meV per GPa.", "The least direct gap changes by +11 meV when squeezed and by −11 meV when stretched, so its dE/d ln V is −0.56 eV and its dE/dP is 4.9 meV per GPa.", "A slope of under 1 eV in the volume is within the method's error, so even its sign is unsure."]}, "run_times": {"this_property": ["r²SCAN relaxation in a fixed cell, 6 runs (12 atoms, 140 k-points): from 26 s (3 steps) to 64 s (5 steps) on 16 vCPUs (Intel Xeon), summing to 4.0 min.", "r²SCAN single point with band energies, 3 runs (12 atoms, 96 k-points, bands at 37 k-points): 47 s each on 4 vCPUs (Intel Xeon), summing to 2.4 min.", "Together these used 74 vCPU-minutes."]}}